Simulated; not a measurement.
{"formula": "ZrTiSbP", "space_group": "P-3m1", "property": "Bader charges", "method": {"name": "r²SCAN, with Bader's analysis of the density", "program": "our DFT code", "known_error": "In our tests on over 100 crystals, our DFT code's and VASP's mean charges of an element differed by 0.01 e in the median, and by about 0.3 e at most, in perchlorates, where our DFT code's match a calculation with all the electrons."}, "notes": ["Sites are numbered by element in the order of the structure's list, and are given only where an element's atoms differ by 0.05 e or more.", "A Bader charge is not an oxidation state: in a salt it's usually smaller, and in an alloy it also counts how the atoms share the space.", "Our own script averages the atoms' charges, and gives any maximum of the density on a bond between two like atoms of a non-metal or metalloid to those atoms.", "Electrons between the atoms, as in an electride, count as an atom's unless the density has a maximum there.", "The values leave out spin–orbit coupling."], "structure": {"cell": {"a": 3.745, "c": 12.949}, "sites": [["Zr", "2d", "1/3", "2/3", 0.109], ["Ti", "2d", "1/3", "2/3", 0.4051], ["Sb", "2d", "1/3", "2/3", 0.7352], ["P", "1a", 0, 0, 0], ["P", "1b", 0, 0, 0.5]], "relaxed_in": "r²SCAN", "starting_structure": "a calculated one from the Open Quantum Materials Database"}, "values": {"mean_charges_e": {"Zr": 1.57, "Ti": 1.41, "Sb": -1.16, "P": -1.82}, "charges_of_unlike_sites_e": {"P1": -1.89, "P2": -1.75}, "mean_basin_volumes_Å3": {"Zr": 14.5, "Ti": 10.7, "Sb": 30.2, "P": 23.2}}, "ground_state": {"method": "r²SCAN", "program": "our DFT code", "energy_above_hull_meV_per_atom": 14, "magnetic_order": "none"}, "run_times": {"this_property": ["Our DFT code, r²SCAN single point with Bader charges (8 atoms, 676 k-points): 31 s on 4 vCPUs (Intel Xeon)."]}}